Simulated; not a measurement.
{"material": "amorphous SiO₂/largely crystalline HfO₂ with an oxide layer of 50% Al and 50% Sn", "family": "dipole layers between amorphous silica and largely crystalline hafnia", "design": {"dopant": "Al", "codopant": "Sn", "share": 50}, "added_cations_1e14_per_cm2": {"Al": 3.63, "Sn": 3.63}, "method": "Learned potentials made this structure. NEP89 quenched the two films, and PET-MAD relaxed them, and then, with every mass set to 25 u, melted the middle of the stack at 5000 K, held it at 3200 K for 4.5 ps, cooled it to 1400 K in 9 ps and then to 100 K, and relaxed it. r²SCAN at 500 eV (PAW, Γ point, dipole correction) then relaxed it for up to 12 steps, towards 0.12 eV/Å. Atoms tagged 0 stayed where the potentials put them, and those tagged 2 moved as one body. The undoped stacks' and crystalline oxides' values were calculated beforehand in the DFT code, with the same PAW files. A threshold shift is the vacuum step of a blank, which is the same stack with a layer of HfO₂, less this stack's.", "check_against_measurements": "This method missed its check: for six elements, differences between mean shifts were 0.32 V off, where 0.25 was allowed and predicting no change gives 0.44. That supports a large change's direction, and not its size. The other quantities are unchecked. Measured with Al alone, in other stacks: +40 mV for each 10¹⁴/cm² (Suarez-Segovia et al., IEEE Electron Device Letters), and +0.12 V for 0.56 nm of its oxide (Zheng et al., IEEE Transactions on Electron Devices, 2022). No measured shift was compared for Sn.", "limits": "There is no silicon channel, gate metal or fixed charge, and the layer was put at the interface by hand. The potentials have no explicit long-range electrostatics. PET-MAD's energies favour large dipoles more than r²SCAN's do, so it probably exaggerates differences between layers. The slab's free faces can set its gap. The melt's height is fixed by an assumed volume for each oxide, which the added thickness mostly repeats.", "note": "This is one small glass. Its step scatters from glass to glass by 0.6 to 1.2 V, depending on the layer, so only the mean of many is a prediction. A state's shares are as the DFT code divides it among the atoms, and another division would give other shares.", "zero_of_the_shifts": "The blank only adds HfO₂ to HfO₂, which should shift nothing, yet its vacuum step lies 0.26 ± 0.05 V from that of the stack with no layer, for an unknown cause. So the zero of these shifts is unsure by about that much, and those from the blank were mostly more negative than the measured ones.", "threshold_shift_of_all_cells_V": {"mean": 0.034, "standard_error": 0.079, "cells": 118, "mean_from_the_stack_with_no_layer": 0.298}, "r2SCAN": {"vacuum_step_hafnia_less_silica_eV": -2.296, "slab_gap_eV": 2.019, "highest_filled_state_shares": {"O": 0.96, "Si": 0.04, "Hf": 0.0, "Sn": 0.0, "Al": 0.0}, "lowest_empty_state_shares": {"O": 0.54, "Si": 0.03, "Hf": 0.0, "Sn": 0.41, "Al": 0.02}, "threshold_shift_V": 0.292, "largest_force_left_eV_per_angstrom": 0.885, "dopants": {"Al": {"effective_coordination_number": 4.07, "oxygen_bond_angstrom": 1.796, "share_of_its_oxygens_on_Si": 0.57, "share_of_its_oxygens_on_Hf": 0.36}, "Sn": {"effective_coordination_number": 4.38, "oxygen_bond_angstrom": 2.003, "share_of_its_oxygens_on_Si": 0.62, "share_of_its_oxygens_on_Hf": 0.15}}, "Si_O_Si_bridges": 36, "oxygens_on_one_Si": 25, "O_O_bonds": 0}, "structure_from_the_learned_potentials": {"cell_angstrom": [10.5, 10.5, 30.0], "elements": "O O Si O Si Si Si O O O O Si O O O O O O O Si O Si O Si O Si Si O O Si O Si O O O O O Si O O Si O Si Si O O Si O O O O Si Si O O O Si O Si O O O O O O O O Si O Si Si O Hf O O Hf O Hf O O Hf O Hf O O O O O Hf Hf O O Hf O O O O Hf O O Hf O O O O O O O Hf Hf O O O O Hf O Hf O Hf Hf O O Hf Hf Hf O O Hf O O Hf O Hf O O O O Hf O Hf O O O O O O Sn O O Sn Al O O O O O O O O O Sn Al Al Sn Al O", "tags": "0111000110110110100101010110110110111100010001011111101100011000100111012211111112222121122112112121121111221221212222211222112122222111221121211111111111111111111111", "positions_angstrom": [[1.367, 3.552, 9.45], [4.269, 3.358, 13.744], [5.531, 4.294, 10.671], [3.886, 1.393, 18.732], [2.68, 0.043, 7.655], [1.785, 3.06, 7.954], [7.221, 2.867, 6.339], [9.048, 1.836, 13.199], [9.105, 9.462, 11.405], [1.906, 1.447, 7.887], [6.668, 8.778, 11.891], [3.743, 6.386, 16.384], [5.672, 4.278, 9.042], [7.312, 10.471, 14.099], [8.327, 7.722, 13.9], [3.459, 10.0, 9.001], [6.51, 2.39, 13.311], [0.466, 3.497, 7.029], [2.461, 7.602, 8.981], [4.652, 3.971, 15.166], [6.526, 1.433, 5.938], [10.252, 7.994, 17.567], [8.234, 2.994, 7.691], [7.561, 9.763, 11.009], [9.153, 5.465, 6.961], [8.89, 6.31, 13.472], [4.739, 0.132, 19.651], [6.089, 9.77, 7.172], [7.32, 0.781, 11.509], [7.591, 1.239, 13.034], [8.081, 5.749, 9.279], [0.18, 9.212, 11.336], [5.358, 7.698, 13.849], [5.876, 3.805, 6.552], [2.955, 0.101, 16.208], [0.611, 7.751, 11.801], [4.745, 5.602, 11.163], [0.671, 3.846, 10.875], [10.291, 7.312, 8.274], [7.688, 7.738, 7.749], [4.943, 3.433, 7.862], [1.018, 2.836, 17.339], [8.811, 6.591, 8.082], [9.366, 3.856, 6.809], [3.839, 0.305, 6.507], [3.741, 8.435, 11.132], [5.399, 0.698, 6.904], [4.832, 2.947, 11.244], [9.586, 3.983, 10.557], [8.695, 6.114, 11.86], [8.828, 3.163, 18.501], [1.114, 6.423, 12.555], [8.382, 5.031, 10.716], [5.242, 8.067, 8.962], [7.056, 4.264, 11.178], [4.521, 0.772, 12.762], [3.756, 8.474, 9.533], [8.5, 3.417, 5.419], [6.584, 8.789, 8.339], [6.18, 3.967, 15.656], [0.002, 6.094, 13.702], [1.533, 9.385, 7.358], [3.312, 3.668, 7.652], [7.314, 9.8, 9.388], [3.637, 7.958, 16.211], [0.505, 9.265, 9.751], [5.182, 1.82, 8.094], [7.753, 4.381, 15.664], [0.989, 2.696, 11.919], [4.985, 2.301, 12.732], [1.046, 8.33, 8.537], [0.936, 10.276, 12.326], [8.419, 9.547, 23.046], [4.921, 0.483, 24.574], [5.025, 6.82, 20.701], [9.65, 1.908, 17.02], [5.817, 3.317, 18.664], [4.912, 5.34, 19.247], [1.49, 9.21, 20.956], [4.881, 9.412, 20.866], [9.981, 2.503, 20.259], [10.166, 5.415, 22.765], [1.414, 4.296, 23.05], [3.169, 0.159, 22.762], [3.167, 5.406, 22.756], [8.618, 3.062, 15.816], [10.169, 0.164, 22.754], [3.683, 9.435, 18.829], [1.66, 5.469, 18.723], [6.669, 6.882, 24.147], [1.417, 0.481, 24.575], [8.093, 5.157, 14.293], [7.064, 7.354, 17.04], [1.414, 2.923, 24.525], [8.293, 0.314, 17.089], [5.744, 1.08, 16.379], [4.914, 2.925, 24.528], [8.783, 5.084, 19.049], [3.166, 2.881, 22.568], [1.215, 8.522, 17.254], [6.582, 2.524, 20.432], [8.416, 5.735, 24.581], [1.42, 2.098, 20.673], [0.173, 4.393, 19.77], [1.477, 6.697, 20.477], [0.219, 1.204, 15.392], [10.167, 8.138, 22.568], [6.668, 8.136, 22.564], [6.965, 7.569, 20.511], [10.168, 6.885, 24.153], [4.918, 5.733, 24.57], [9.813, 8.888, 18.886], [10.169, 2.888, 22.567], [4.998, 4.011, 20.967], [3.169, 6.88, 24.143], [3.168, 8.132, 22.56], [10.17, 1.631, 24.148], [6.67, 0.164, 22.757], [6.669, 1.629, 24.152], [3.262, 2.568, 20.402], [8.225, 3.945, 20.844], [8.419, 0.481, 24.574], [1.418, 9.546, 23.046], [3.168, 1.63, 24.153], [10.387, 7.9, 20.548], [7.064, 8.503, 18.704], [8.418, 8.177, 24.52], [3.235, 8.045, 20.411], [4.917, 8.174, 24.518], [8.42, 2.923, 24.522], [4.918, 4.292, 23.05], [6.669, 5.411, 22.758], [8.418, 4.298, 23.052], [2.372, 5.654, 16.883], [6.577, 8.776, 15.788], [6.891, 5.931, 19.196], [1.42, 8.175, 24.519], [4.919, 9.546, 23.046], [4.118, 5.48, 15.078], [8.296, 10.354, 19.162], [1.42, 5.734, 24.576], [8.365, 9.189, 20.946], [6.663, 2.884, 22.571], [8.238, 1.357, 20.627], [3.109, 4.152, 19.234], [5.173, 6.174, 17.28], [0.438, 1.448, 13.324], [8.78, 6.618, 20.614], [3.327, 6.686, 18.941], [2.138, 1.875, 16.06], [2.855, 9.157, 17.173], [7.997, 5.408, 16.943], [6.278, 0.541, 19.151], [3.9, 3.047, 16.362], [2.331, 1.577, 14.066], [10.325, 6.488, 18.319], [2.556, 6.68, 13.197], [1.219, 5.261, 11.432], [10.018, 0.978, 18.897], [8.984, 7.906, 16.631], [3.223, 10.13, 13.799], [5.065, 2.143, 17.512], [6.973, 0.006, 15.918], [4.31, 7.041, 12.402], [6.859, 8.633, 13.7], [4.84, 1.356, 20.927]]}, "structure_after_r2SCAN": {"cell_angstrom": [10.5, 10.5, 30.0], "elements": "O O Si O Si Si Si O O O O Si O O O O O O O Si O Si O Si O Si Si O O Si O Si O O O O O Si O O Si O Si Si O O Si O O O O Si Si O O O Si O Si O O O O O O O O Si O Si Si O Hf O O Hf O Hf O O Hf O Hf O O O O O Hf Hf O O Hf O O O O Hf O O Hf O O O O O O O Hf Hf O O O O Hf O Hf O Hf Hf O O Hf Hf Hf O O Hf O O Hf O Hf O O O O Hf O Hf O O O O O O Sn O O Sn Al O O O O O O O O O Sn Al Al Sn Al O", "tags": "0111000110110110100101010110110110111100010001011111101100011000100111012211111112222121122112112121121111221221212222211222112122222111221121211111111111111111111111", "positions_angstrom": [[1.367, 3.552, 9.45], [4.342, 3.215, 13.641], [5.571, 4.31, 10.668], [3.912, 1.299, 18.482], [2.68, 0.043, 7.655], [1.785, 3.06, 7.954], [7.221, 2.867, 6.339], [9.246, 1.683, 13.165], [9.102, 9.219, 11.435], [1.906, 1.447, 7.887], [6.678, 8.697, 11.887], [3.815, 6.32, 16.169], [5.672, 4.278, 9.042], [7.418, 10.416, 14.014], [7.771, 7.296, 14.059], [3.459, 10.0, 9.001], [6.69, 2.353, 13.231], [0.466, 3.497, 7.029], [2.461, 7.602, 8.981], [4.7, 3.923, 15.018], [6.526, 1.433, 5.938], [10.285, 7.898, 17.347], [8.234, 2.994, 7.691], [7.604, 9.66, 10.988], [9.153, 5.465, 6.961], [8.752, 6.17, 13.435], [4.796, 0.036, 19.425], [6.089, 9.77, 7.172], [7.456, 0.698, 11.466], [7.77, 1.19, 12.959], [8.081, 5.749, 9.279], [0.183, 8.992, 11.296], [4.818, 8.521, 13.71], [5.876, 3.805, 6.552], [3.069, -0.056, 16.113], [0.615, 7.461, 11.519], [4.818, 5.597, 11.344], [0.703, 3.694, 10.913], [10.291, 7.312, 8.274], [7.688, 7.738, 7.749], [4.943, 3.433, 7.862], [1.089, 2.795, 17.174], [8.811, 6.591, 8.082], [9.366, 3.856, 6.809], [3.839, 0.305, 6.507], [3.709, 8.428, 11.128], [5.399, 0.698, 6.904], [4.925, 2.904, 11.187], [9.629, 3.982, 10.632], [8.651, 6.142, 11.825], [8.92, 3.065, 18.306], [1.031, 6.339, 12.59], [8.404, 5.018, 10.692], [5.242, 8.067, 8.962], [7.09, 4.243, 11.167], [4.805, 0.678, 12.722], [3.756, 8.474, 9.533], [8.5, 3.417, 5.419], [6.584, 8.789, 8.339], [6.203, 3.859, 15.54], [-0.135, 6.276, 13.74], [1.533, 9.385, 7.358], [3.312, 3.668, 7.652], [7.314, 9.8, 9.388], [3.676, 7.896, 15.985], [0.505, 9.265, 9.751], [5.182, 1.82, 8.094], [7.792, 4.197, 15.51], [1.036, 2.385, 11.765], [5.179, 2.253, 12.641], [1.046, 8.33, 8.537], [0.952, 9.89, 12.407], [8.485, 9.451, 22.826], [4.987, 0.387, 24.354], [5.076, 6.717, 20.469], [9.727, 1.806, 16.887], [5.884, 3.204, 18.424], [4.966, 5.263, 19.027], [1.557, 9.1, 20.721], [4.962, 9.314, 20.627], [10.048, 2.418, 20.085], [10.232, 5.319, 22.545], [1.48, 4.2, 22.83], [3.235, 0.063, 22.542], [3.233, 5.311, 22.536], [8.568, 2.829, 15.694], [10.235, 0.068, 22.534], [3.711, 9.343, 18.641], [1.708, 5.365, 18.49], [6.734, 6.787, 23.927], [1.482, 0.385, 24.355], [8.201, 4.8, 14.077], [7.142, 7.271, 16.779], [1.48, 2.827, 24.305], [8.308, 0.266, 16.921], [5.572, 0.964, 15.956], [4.979, 2.829, 24.309], [8.842, 4.994, 18.842], [3.232, 2.785, 22.348], [1.239, 8.442, 17.018], [6.656, 2.46, 20.227], [8.481, 5.639, 24.361], [1.498, 2.049, 20.446], [0.234, 4.312, 19.558], [1.535, 6.586, 20.231], [0.387, 1.103, 15.264], [10.233, 8.042, 22.348], [6.733, 8.04, 22.344], [7.029, 7.46, 20.298], [10.234, 6.789, 23.933], [4.984, 5.638, 24.35], [9.858, 8.77, 18.67], [10.235, 2.792, 22.347], [5.067, 3.927, 20.727], [3.234, 6.784, 23.923], [3.234, 8.036, 22.34], [10.235, 1.535, 23.928], [6.735, 0.068, 22.537], [6.734, 1.533, 23.932], [3.342, 2.5, 20.193], [8.288, 3.857, 20.616], [8.485, 0.386, 24.354], [1.484, 9.45, 22.826], [3.234, 1.534, 23.933], [10.46, 7.804, 20.343], [7.142, 8.375, 18.464], [8.483, 8.081, 24.3], [3.291, 7.938, 20.217], [4.983, 8.079, 24.298], [8.486, 2.827, 24.302], [4.983, 4.196, 22.83], [6.734, 5.315, 22.538], [8.484, 4.202, 22.832], [2.472, 5.547, 16.629], [6.484, 8.817, 15.672], [6.945, 5.827, 18.962], [1.486, 8.079, 24.299], [4.985, 9.45, 22.826], [4.27, 5.481, 14.804], [8.342, 10.247, 18.981], [1.486, 5.638, 24.356], [8.413, 9.08, 20.719], [6.729, 2.789, 22.351], [8.266, 1.256, 20.398], [3.172, 4.082, 19.015], [5.242, 6.11, 17.038], [0.611, 1.134, 13.199], [8.853, 6.522, 20.373], [3.371, 6.635, 18.674], [2.217, 1.809, 15.947], [2.888, 8.961, 17.081], [8.07, 5.303, 16.7], [6.294, 0.436, 18.8], [3.928, 3.011, 16.211], [2.557, 1.268, 13.985], [10.376, 6.371, 18.025], [2.435, 6.756, 13.284], [1.268, 4.963, 11.771], [10.087, 0.862, 18.718], [9.033, 7.877, 16.379], [3.97, 10.276, 14.233], [5.143, 2.019, 17.314], [7.013, 0.001, 15.797], [4.146, 7.066, 12.423], [6.775, 8.684, 13.67], [4.915, 1.257, 20.667]]}, "run_times": ["melt and quench of 2 cells with the learned potential PET-MAD, 64 runs (166 atoms): 2,218 to 4,771 s each on 4 vCPUs (AMD EPYC, Intel Xeon).", "r²SCAN relaxation, 128 runs (166 atoms): 93 to 1,556 s each on 16 vCPUs (AMD EPYC, Intel Xeon).", "HSE06 single point, 4 runs (166 atoms): 420 to 564 s each on 16 vCPUs (AMD EPYC)."]}